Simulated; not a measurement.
{"formula": "LaMgAu2Zn", "space_group": "I-4m2", "property": "plasma frequency and Fermi velocity", "method": {"name": "r²SCAN", "program": "The DFT code and BoltzTraP2 26.3.1", "known_error": "In our tests on 28 metals, its plasma frequencies missed the measured ones by 13% in the median and were mostly too high, most of all in the magnets Fe and FeSn, at 1.7 and 2.6 times the measured."}, "notes": ["BoltzTraP2 interpolated the bands from 180 irreducible k-points. The sums over the Fermi surface are at 300 K, without spin–orbit coupling. The plasma frequency is Drude's, unscreened. All electrons are taken to have one mean free path λ, which isn't calculated. Correlations that make electrons heavier are left out."], "structure": {"cell": {"a": 4.147, "c": 12.654}, "sites": [["La", "2a", 0, 0, 0], ["Mg", "2c", 0, 0.5, 0.25], ["Au", "4e", 0, 0, 0.3875], ["Zn", "2d", 0, 0.5, 0.75]], "relaxed_in": "r²SCAN", "starting_structure": "a calculated one from the Open Quantum Materials Database"}, "values": {"plasma_frequency_eV": 5.37, "rms_fermi_velocity_1e5_m_per_s": 6.45, "resistivity_times_mean_free_path_1e-16_ohm_m2": 11.4, "lowest_plasma_frequency_eV": 5.18, "highest_plasma_frequency_eV": 5.46, "resistivity_times_mean_free_path_along_best_axis_1e-16_ohm_m2": 10.8, "resistivity_times_mean_free_path_along_worst_axis_1e-16_ohm_m2": 12.7}, "ground_state": {"method": "r²SCAN", "program": "dft", "energy_above_hull_meV_per_atom": 5, "magnetic_order": "none"}, "notes_on_the_results": {"notes": ["The plasma frequency is 5.46 eV in the ab plane and 5.18 along c, with a root mean square of 5.37. On their own k-mesh, these sums have 0.58 states per eV and atom at the Fermi level.", "The resistivity times λ is 10.8 × 10⁻¹⁶ Ω m² in the ab plane and 12.7 along c, with a harmonic mean of 11.4."]}, "run_times": {"this_property": ["r²SCAN single point with band energies, 3 runs (5 atoms, 400 k-points): from 15 s (bands at 87 k-points) to 32 s (bands at 320 k-points) on 4 vCPUs (AMD EPYC), summing to 64 s.", "BoltzTraP2, band interpolation and Boltzmann transport, 2 runs (5 atoms, 5 bands): 7 s (87 irreducible k-points) and 8 s (180 irreducible k-points) on 4 vCPUs (AMD EPYC).", "Together these used 5.3 vCPU-minutes."]}}